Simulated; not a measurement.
{"formula": "C13H11N3O7", "space_group": "P2_1", "property": "relaxed structure and formation energy", "method": {"name": "r²SCAN+rVV10", "program": "dft", "known_error": "On molecular and organic crystals with hydrogen in our tests, none with a Hubbard U, it put 14 formation energies 0.1 eV per atom below their measured enthalpies, and made volumes 5% too small, on average. Its competing phases and elements may have used any of our builds. Put on one zero, their energies agreed within 0.13 meV per atom in nine of ten, but about one magnetic run in fifty ended in another state."}, "notes": ["The hull is built from a list of measured and predicted phases of these elements, in the same method. Most of those were relaxed by a learned potential and then loosely by DFT, which in a few left the potential's cell as it was.", "The formation energy leaves out zero-point energy, which matters with so much hydrogen, and in our tests those of compounds rich in N–H bonds lay 0.06 to 0.19 eV per atom below their measured enthalpies.", "The cohesive energy is relative to free atoms, and not to free molecules.", "An organic compound can lie far above the hull and still keep, since its bonds change only over high barriers.", "The groups are judged by their atoms' distances, and leave out bonds to metals.", "A label such as C1 counts that element's sites, in the structure's order.", "The formation energy is relative to graphite, H₂ molecules, O₂ molecules and N₂ molecules.", "Our list of phases has no other structure of this formula, so none was compared."], "caution": "Some of these results are doubtful; see the notes after them.", "values": {"formation_energy_eV_per_atom": -0.262, "energy_above_hull_meV_per_atom": 389, "cohesive_energy_eV_per_atom": 4.97, "band_gap_eV": 1.85, "gap_is_direct": true, "least_direct_gap_eV": 1.85, "density_g_per_cm3": 1.66, "volume_Å3_per_atom": 9.48, "magnetic_order": "none", "covalent_groups_of_non_metals_per_formula_unit": {"C6H8NO": 1, "C7H3N2O6": 1}, "dimensions_of_bonding": 0, "is_polar": true, "nearest_neighbours_Å": {"H–O": 1.01, "H–N": 1.03, "C–H": 1.08, "O–N": 1.22, "C–O": 1.25, "C–C": 1.38}, "neighbours": {"C1, C2, C3, C4, C6, C7 and C13": "1 H at 1.08 Å and 2 C at 1.38 to 1.39 Å (C–C–C 116 to 121°)", "C5, C8 and C11": "2 C at 1.38 to 1.40 Å and 1 N at 1.45 to 1.46 Å", "C9": "1 O at 1.36 Å and 2 C at 1.39 and 1.40 Å", "C10": "3 C (2 at 1.39 and 1 at 1.51 Å)", "C12": "2 O at 1.25 and 1.27 Å (125° apart) and 1 C at 1.51 Å", "H1, H2, H3, H4, H5, H6 and H10": "1 C at 1.08 Å", "H7 and H9": "1 N at 1.04 to 1.05 Å, facing 1 O at 1.70 Å (N–H···O 171 to 172°)", "H8": "1 O at 1.01 Å, facing 1 O at 1.60 Å (O–H···O 168°)", "H11": "1 N at 1.03 Å, facing 1 O at 1.88 Å (N–H···O 155°)", "O1, O2, O5 and O7": "1 N at 1.22 to 1.23 Å", "O3 and O4": "1 C at 1.25 to 1.27 Å", "O6": "1 H at 1.01 Å and 1 C at 1.36 Å", "N1 and N2": "2 O at 1.22 to 1.23 Å (124° apart) and 1 C at 1.46 Å", "N3": "3 H (1 at 1.03, 1 at 1.04 and 1 at 1.05 Å) and 1 C at 1.45 Å"}, "lowest_mixture_of_other_formulas": [{"formula": "NH4HCO3", "space_group": "Pccn", "share_of_atoms": 0.588, "formation_energy_eV_per_atom": -0.965, "structure_is_from": "the Materials Project"}, {"formula": "C", "share_of_atoms": 0.294}, {"formula": "C3H3O3N3", "space_group": "C2/c", "share_of_atoms": 0.118, "formation_energy_eV_per_atom": -0.711, "structure_is_from": "the Materials Project"}], "energy_above_that_mixture_meV_per_atom": 389}, "structure": {"cell": {"a": 9.118, "b": 5.951, "c": 11.93, "beta": 95.25}, "sites": [["C", "2a", 0.0645, 0.0374, 0.3832], ["C", "2a", 0.0753, 0.8406, 0.3218], ["C", "2a", 0.1574, 0.0709, 0.4807], ["C", "2a", 0.1748, 0.6735, 0.3587], ["C", "2a", 0.1992, 1, 0.9611], ["C", "2a", 0.2246, 0.1218, 0.8657], ["C", "2a", 0.2515, 0.0661, 0.0686], ["C", "2a", 0.2601, 0.9074, 0.5151], ["C", "2a", 0.2687, 0.706, 0.456], ["C", "2a", 0.302, 0.323, 0.8777], ["C", "2a", 0.3275, 0.2676, 0.0773], ["C", "2a", 0.3245, 0.4685, 0.7774], ["C", "2a", 0.3525, 0.3979, 0.9848], ["H", "2a", -0.0142, 0.1661, 0.3546], ["H", "2a", 0.0058, 0.817, 0.2441], ["H", "2a", 0.1521, 0.2249, 0.5285], ["H", "2a", 0.1803, 0.5159, 0.3139], ["H", "2a", 0.1812, 0.0613, 0.784], ["H", "2a", 0.2304, 0.9699, 0.1423], ["H", "2a", 0.3508, 0.105, 0.6458], ["H", "2a", 0.357, 0.4974, 0.5698], ["H", "2a", 0.3603, 0.8283, 0.6769], ["H", "2a", 0.4087, 0.5574, 0.9959], ["H", "2a", 0.4726, 0.9438, 0.5876], ["O", "2a", 0.0392, 0.7621, 0.8577], ["O", "2a", 0.1038, 0.6763, 0.0316], ["O", "2a", 0.316, 0.3747, 0.6817], ["O", "2a", 0.3467, 0.6728, 0.7954], ["O", "2a", 0.3587, 0.2299, 0.27], ["O", "2a", 0.3714, 0.5486, 0.4912], ["O", "2a", 0.4282, 0.5416, 0.1973], ["N", "2a", 0.1076, 0.7983, 0.9489], ["N", "2a", 0.3754, 0.3519, 0.1897], ["N", "2a", 0.3665, 0.9462, 0.6116]], "relaxed_in": "r²SCAN+rVV10", "before_relaxation": {"source": "a measured one from the Crystallography Open Database", "space_group": "P2_1", "cell": {"a": 9.499, "b": 6.08, "c": 12.109, "beta": 95.21}, "sites": [["C", "2a", 0.0747, 0, 0.3917], ["C", "2a", 0.0863, 0.8057, 0.3322], ["C", "2a", 0.1687, 0.0439, 0.4857], ["C", "2a", 0.1846, 0.6527, 0.3689], ["C", "2a", 0.1951, 0.9966, 0.955], ["C", "2a", 0.2233, 0.1146, 0.862], ["C", "2a", 0.2459, 0.0608, 0.0596], ["C", "2a", 0.2689, 0.8886, 0.5182], ["C", "2a", 0.2779, 0.689, 0.4615], ["C", "2a", 0.2992, 0.31, 0.8727], ["C", "2a", 0.3243, 0.2546, 0.0675], ["C", "2a", 0.3248, 0.4492, 0.7732], ["C", "2a", 0.3495, 0.3831, 0.9777], ["H", "2a", 0.0045, 0.1013, 0.3691], ["H", "2a", 0.0272, 0.7805, 0.2679], ["H", "2a", 0.163, 0.1747, 0.5248], ["H", "2a", 0.189, 0.5206, 0.3306], ["H", "2a", 0.1912, 0.063, 0.7918], ["H", "2a", 0.229, 0.9792, 0.122], ["H", "2a", 0.3537, 0.0562, 0.6435], ["H", "2a", 0.3601, 0.4797, 0.5539], ["H", "2a", 0.3683, 0.8206, 0.6613], ["H", "2a", 0.3988, 0.5149, 0.9871], ["H", "2a", 0.4585, 0.9332, 0.5887], ["O", "2a", 0.0399, 0.7697, 0.8524], ["O", "2a", 0.1028, 0.6823, 0.0228], ["O", "2a", 0.319, 0.3532, 0.6799], ["O", "2a", 0.345, 0.6486, 0.7886], ["O", "2a", 0.3546, 0.2191, 0.2592], ["O", "2a", 0.3797, 0.5361, 0.4957], ["O", "2a", 0.4282, 0.516, 0.1871], ["N", "2a", 0.1063, 0.8024, 0.9422], ["N", "2a", 0.3724, 0.3339, 0.1794], ["N", "2a", 0.3724, 0.9285, 0.612]]}}, "measured": ["Measured at 297 K: a = 9.499 Å, b = 6.080 Å, c = 12.109 Å and β = 95.21° (Zhao, Acta Crystallographica E, 2012; COD 2234759). The relaxed volume is 7.4% smaller. In the measured cell, the relaxed fractional coordinates put every atom but H within 0.20 Å of its measured place, and every H within 0.39 Å. A measured place of H is often rough, above all where it was found with X-rays, which hardly see H and put it too near the atom that it is bonded to."], "notes_on_the_results": {"notes": ["DFT reaches this structure both by itself and after a learned potential has taken the relaxation's first steps. No distortion of lower symmetry was looked for, except any that an order of spins or orbitals brings, so the crystal may be unstable against one.", "Its volume ends 7% smaller than in the measured structure from which it began. The calculation leaves out thermal and zero-point expansion.", "The strongest bonds, judged by their lengths, form separate C₇H₃O₆N₂ and C₆H₈ON groups, and the shortest contact between those is H–O at 1.60 Å. Between atoms other than H it is O–O at 2.59 Å.", "No moments survive from a start with parallel spins.", "The band gap is direct, at the zone-boundary point k = (0.5, 0, −0.5). Here k is in the reciprocal axes of the conventional cell.", "In our tests on crystals of molecules, so narrow a gap in r²SCAN+rVV10 was typically 25 to 40% narrower than HSE06's, which may itself be too narrow."]}, "run_times": {"relaxation_and_ground_state": ["The learned potential PET-MAD, first guess at the structure, which DFT may not use (68 atoms): 57 s on 4 vCPUs (AMD EPYC).", "r²SCAN+rVV10 single point, 2 runs (68 atoms, 18 k-points, spin-polarised): 16 to 26 s each on 16 vCPUs.", "r²SCAN+rVV10 relaxation, 4 runs (68 atoms): from 27 s (12 k-points, 5 steps) to 44 s (18 k-points, 13 steps) on 16 vCPUs, summing to 2.3 min.", "r²SCAN+rVV10 single point with band energies, 3 runs (68 atoms, 18 k-points): from 23 s (bands at 25 k-points) to 42 s (bands at 67 k-points) on 16 vCPUs (AMD EPYC), summing to 88 s.", "Together these used 75 vCPU-minutes."]}}